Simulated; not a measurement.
{"formula": "Zr3Mn6P5", "space_group": "Pmmn", "property": "magnetic ground state among collinear orders", "method": {"name": "r²SCAN", "program": "dft", "known_error": "On metals of V to Ni other than oxides and halides in our tests, it told rightly whether a magnet has a net moment or is an antiferromagnet in 82 of 96, made strong magnets' net moments 14% too large on average, and gave moments to 13 of 22 that have no magnetic order. Its competing phases and elements may have used any of our builds. Put on one zero, their energies agreed within 0.13 meV per atom in nine of ten, but about one magnetic run in fifty ended in another state."}, "notes": ["The moments are spins alone, and a site's is that within a sphere whose radius is about 0.4 of its atom's shortest bond.", "A label such as Zr1 counts that element's sites, in the structure's order.", "The polarisation is averaged over about 0.1 eV.", "Moments that are too large can reverse the polarisation's sign, as they do in iron.", "In our tests r²SCAN made most magnetic metals' net moments too large, a few by over half. A weak moment can be several times too large, and even a large one may not be real."], "caution": "Some of these results are doubtful; see the notes after them.", "values": {"magnetic_order": "ferrimagnetic", "kind_of_order_is_decided_in_this_method": true, "net_moment_μB_per_formula_unit": 3.69, "magnetisation_T": 0.22, "site_moments_μB": {"Zr1": -0.12, "Zr2": -0.06, "Mn1": 2.16, "Mn2": 2.35, "Mn3": 2.34, "Mn4": -2.59, "P1": -0.05}, "spin_polarisation_at_fermi_level_percent": 10, "list_of_orders": [{"order": "the ground state's order (spins opposed in all of the Mn1–Mn4 pairs at 2.44 Å, none of the Mn3–Mn3 pairs at 2.59 Å, none of the Mn2–Mn3 pairs at 2.65 Å and all of the Mn3–Mn4 pairs at 4.24 Å)", "energy_meV_per_magnetic_atom": -81}, {"order": "spins opposed in half of the Mn1–Mn4 pairs at 2.44 Å, none of the Mn3–Mn3 pairs at 2.59 Å, none of the Mn2–Mn3 pairs at 2.65 Å and all of the Mn3–Mn4 pairs at 4.24 Å", "energy_meV_per_magnetic_atom": -59}, {"order": "spins opposed in all of the Mn1–Mn4 pairs at 2.44 Å, all of the Mn3–Mn3 pairs at 2.59 Å, none of the Mn2–Mn3 pairs at 2.65 Å and all of the Mn3–Mn4 pairs at 4.24 Å", "energy_meV_per_magnetic_atom": -5.0}, {"order": "parallel spins", "energy_meV_per_magnetic_atom": 0}]}, "structure": {"origin_choice": 2, "cell": {"a": 3.536, "b": 11.636, "c": 9.606}, "sites": [["Zr", "2a", 0.25, 0.25, 0.2266], ["Zr", "4e", 0.25, 0.5956, 0.2571], ["Mn", "2b", 0.25, 0.75, 0.0168], ["Mn", "2b", 0.25, 0.75, 0.5277], ["Mn", "4e", 0.25, 0.0812, 0.4921], ["Mn", "4e", 0.25, 0.56, 0.9085], ["P", "2a", 0.25, 0.25, 0.6333], ["P", "4e", 0.25, 0.1303, 0.9523], ["P", "4e", 0.25, 0.5787, 0.6677]], "relaxed_in": "r²SCAN", "starting_structure": "a calculated one from the Alexandria database"}, "ground_state": {"method": "r²SCAN", "program": "dft", "energy_above_hull_meV_per_atom": 97}, "notes_on_the_results": {"notes": ["By their coarse meshes of k-points, the list's energies can be several meV off.", "Spins are opposed in all of the Mn1–Mn4 pairs at 2.44 Å and in none of the Mn3–Mn3 pairs at 2.59 Å.", "This is the lowest state found from 92 collinear starts. The list's distances and energies, per Mn, are from rougher runs with fewer k-points, on one structure close to the final one. With the two compared states relaxed and with the full k-points, this state lies 69 meV per Mn below parallel spins. The list leaves out further states, from −3.3 up."]}}